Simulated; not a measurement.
{"material": "amorphous SiO₂/largely crystalline HfO₂ with an oxide layer of C, at 3.6×10¹⁴ cations/cm²", "family": "thinner and thicker dipole layers between amorphous silica and largely crystalline hafnia", "design": {"dopant": "C", "codopant": null, "share": 50, "cations": 4}, "added_cations_1e14_per_cm2": {"C": 3.63}, "method": "Learned potentials made this structure. NEP89 quenched the two films, and PET-MAD relaxed them, and then, with every mass set to 25 u, melted the middle of the stack at 5000 K, held it at 3200 K for 4.5 ps, cooled it to 1400 K in 9 ps and then to 100 K, and relaxed it. r²SCAN at 500 eV (PAW, Γ point, dipole correction) then relaxed it for up to 12 steps, towards 0.12 eV/Å. Atoms tagged 0 stayed where the potentials put them, and those tagged 2 moved as one body. The undoped stacks' and crystalline oxides' values were calculated beforehand in the DFT code, with the same PAW files. A threshold shift is the vacuum step of a blank, which is the same stack with a layer of HfO₂, less this stack's. In trials with C alone, at eight cations a cell, no chain of bonds joined the silica to the hafnia in 12 of 16 cells. The shift of such a cell is that of two separate faces with the oxide between them, and not of a bonded gate stack. About half of the carbon was free CO₂. The blank's layer has as many cations as this one. What HSE06 adds to the blank is taken from a blank with eight. No cell was tested for whether bonds still join the silica to the hafnia.", "check_against_measurements": "At this dose the method failed its check. With La, Al and Y, mean shifts from the blank were 0.165 V off, where predicting no shift gives 0.166, though the three came out in the measured order. From the stack with no layer, which wasn't the check's zero, they were 0.05 V off. The measured values were interpolated or scaled from other doses, and the other elements and quantities are unchecked at this one. No measured shift was compared for C.", "limits": "There is no silicon channel, gate metal or fixed charge, and the layer was put at the interface by hand. The potentials have no explicit long-range electrostatics. PET-MAD's energies favour large dipoles more than r²SCAN's do, so it probably exaggerates differences between layers. The slab's free faces can set its gap. The melt's height is fixed by an assumed volume for each oxide, which the added thickness mostly repeats.", "note": "This is one small glass. Its step scatters from glass to glass by 0.6 to 1.2 V, depending on the layer, so only the mean of many is a prediction. A state's shares are as the DFT code divides it among the atoms, and another division would give other shares.", "zero_of_the_shifts": "The blank only adds HfO₂ to HfO₂, which should shift nothing, yet its vacuum step lies 0.21 ± 0.05 V from that of the stack with no layer, for an unknown cause. So the zero of these shifts is unsure by about that much, and those from the blank were mostly more negative than the measured ones.", "r2SCAN": {"vacuum_step_hafnia_less_silica_eV": -1.409, "slab_gap_eV": 4.047, "highest_filled_state_shares": {"Si": 0.0, "O": 0.96, "Hf": 0.03, "C": 0.01}, "lowest_empty_state_shares": {"Si": 0.0, "O": 0.42, "Hf": 0.58, "C": 0.0}, "threshold_shift_V": -0.564, "largest_force_left_eV_per_angstrom": 0.111, "dopants": {"C": {"effective_coordination_number": 2.49, "oxygen_bond_angstrom": 1.22, "share_of_its_oxygens_on_Si": 0.0, "share_of_its_oxygens_on_Hf": 0.7}}, "Si_O_Si_bridges": 46, "oxygens_on_one_Si": 4, "O_O_bonds": 0}, "structure_from_the_learned_potentials": {"cell_angstrom": [10.5, 10.5, 28.0], "elements": "Si O O O O O Si Si Si O O Si O O O O Si O Si O O Si Si O O O Si O O Si O O Si Si O Si O Si O O Si Si Si O O O O O Si O O O O O O O O O Si O O O Si O Si O Si O O O Si O Hf Hf Hf O O O O O O O O O O O O Hf Hf Hf O O Hf Hf Hf O Hf Hf O Hf Hf O O O O O Hf O O O Hf Hf O Hf O O O Hf O Hf O O O O O O O O Hf O O O O O O Hf Hf Hf O Hf O O O O O O C C C O O O C O O O", "tags": "111000101110100101011000000101000111100011001001010100101011011010010101222211222112211111121122212121211122111121112212211112222212212122211122111111111111", "positions_angstrom": [[9.963, 5.526, 10.834], [9.046, 5.099, 9.592], [6.741, 1.844, 12.893], [1.648, 9.165, 5.404], [3.771, 7.743, 5.026], [7.476, 1.032, 5.667], [8.01, 0.895, 13.378], [8.667, 5.42, 8.08], [5.498, 7.416, 13.134], [8.894, 0.797, 11.99], [5.517, 4.126, 10.687], [5.131, 8.196, 5.813], [8.081, 10.068, 9.539], [7.151, 5.95, 7.96], [3.136, 3.356, 6.97], [4.044, 7.634, 9.721], [9.757, 3.975, 6.058], [5.096, 5.941, 12.645], [4.71, 3.02, 6.942], [4.644, 1.778, 11.189], [2.026, 4.256, 9.169], [0.182, 9.459, 6.02], [2.316, 7.725, 5.723], [6.136, 0.165, 7.69], [9.752, 8.157, 5.683], [8.655, 4.036, 7.247], [6.038, 0.501, 6.13], [4.609, 3.485, 13.068], [9.465, 2.635, 5.253], [1.692, 4.892, 10.609], [4.958, 1.707, 6.004], [1.26, 6.576, 5.303], [10.224, 6.617, 5.868], [5.144, 1.918, 12.75], [8.81, 1.515, 14.658], [5.501, 2.62, 10.034], [9.072, 8.769, 11.443], [5.891, 5.716, 6.972], [1.317, 1.88, 8.271], [0.708, 3.971, 6.775], [6.649, 0.203, 9.213], [4.574, 4.641, 11.915], [0.189, 0.71, 8.43], [9.818, 6.382, 7.439], [7.156, 7.507, 13.091], [0.458, 9.828, 7.596], [9.933, 0.17, 5.304], [6.812, 1.696, 9.859], [9.016, 1.282, 6.021], [4.448, 1.308, 14.067], [6.062, 6.858, 5.798], [10.464, 0.295, 9.982], [9.345, 1.273, 7.641], [4.539, 5.926, 7.863], [0.869, 6.315, 10.406], [2.402, 7.455, 7.333], [8.934, 6.268, 11.801], [9.585, 5.311, 5.13], [9.134, 10.264, 10.776], [3.034, 4.892, 11.483], [4.741, 8.423, 7.384], [6.767, 7.594, 10.569], [7.992, 7.586, 11.688], [5.104, 2.772, 8.486], [5.286, 8.362, 10.523], [5.697, 9.625, 5.307], [1.774, 3.389, 7.84], [0.361, 4.226, 11.359], [5.662, 4.224, 6.372], [4.819, 8.436, 12.073], [3.788, 7.325, 8.14], [5.508, 9.852, 9.987], [4.371, 4.532, 22.534], [7.871, 9.784, 22.552], [6.121, 1.867, 21.437], [7.871, 0.752, 21.16], [2.831, 7.204, 19.39], [8.388, 10.306, 17.724], [6.122, 8.49, 22.921], [4.372, 3.278, 20.949], [7.874, 8.533, 20.967], [4.383, 7.916, 17.525], [6.09, 4.195, 15.155], [6.119, 5.679, 22.967], [6.118, 0.433, 22.973], [5.741, 4.535, 19.054], [6.242, 2.092, 19.378], [0.963, 7.629, 18.568], [4.119, 9.178, 18.92], [6.848, 8.794, 15.265], [4.166, 0.637, 18.174], [4.371, 0.751, 21.152], [6.415, 0.785, 17.713], [0.93, 3.888, 18.781], [4.37, 9.786, 22.549], [0.87, 0.752, 21.153], [0.871, 4.533, 22.539], [7.715, 8.421, 18.673], [4.373, 8.531, 20.965], [4.37, 2.955, 18.791], [7.869, 4.531, 22.537], [7.324, 4.844, 16.917], [2.621, 0.436, 22.97], [5.337, 2.552, 16.995], [5.192, 5.502, 16.645], [9.503, 4.094, 19.087], [2.622, 7.121, 21.446], [9.617, 3.24, 22.912], [2.092, 9.567, 18.534], [7.535, 7.82, 16.844], [4.543, 6.137, 18.5], [2.122, 0.926, 17.681], [9.624, 8.492, 22.923], [7.598, 3.738, 18.726], [0.373, 2.084, 17.768], [7.468, 9.948, 13.751], [7.871, 6.007, 21.154], [9.62, 1.87, 21.441], [6.028, 10.329, 16.068], [9.622, 7.123, 21.447], [2.623, 5.68, 22.967], [2.458, 2.181, 19.309], [9.568, 7.609, 19.25], [6.153, 9.751, 19.0], [3.167, 4.532, 18.507], [2.622, 3.24, 22.905], [0.866, 3.279, 20.955], [9.622, 0.435, 22.974], [2.621, 1.869, 21.435], [7.87, 3.28, 20.952], [6.167, 7.154, 19.36], [9.621, 5.68, 22.967], [0.872, 6.004, 21.153], [9.566, 9.378, 15.45], [0.871, 8.53, 20.965], [9.385, 1.144, 16.541], [0.871, 9.786, 22.548], [6.122, 7.122, 21.445], [6.12, 3.238, 22.906], [4.343, 2.874, 15.313], [0.911, 5.74, 18.059], [5.22, 7.805, 14.64], [4.372, 6.005, 21.148], [2.621, 8.492, 22.919], [2.26, 6.822, 14.175], [2.796, 2.266, 16.341], [9.817, 4.74, 15.288], [0.115, 9.268, 16.104], [6.233, 4.847, 16.244], [10.168, 3.801, 15.88], [9.524, 5.68, 14.69], [0.729, 10.442, 16.353], [2.618, 5.804, 14.561], [0.591, 8.199, 16.598], [7.976, 2.254, 17.43], [2.942, 4.751, 14.946]]}, "structure_after_r2SCAN": {"cell_angstrom": [10.5, 10.5, 28.0], "elements": "Si O O O O O Si Si Si O O Si O O O O Si O Si O O Si Si O O O Si O O Si O O Si Si O Si O Si O O Si Si Si O O O O O Si O O O O O O O O O Si O O O Si O Si O Si O O O Si O Hf Hf Hf O O O O O O O O O O O O Hf Hf Hf O O Hf Hf Hf O Hf Hf O Hf Hf O O O O O Hf O O O Hf Hf O Hf O O O Hf O Hf O O O O O O O O Hf O O O O O O Hf Hf Hf O Hf O O O O O O C C C O O O C O O O", "tags": "111000101110100101011000000101000111100011001001010100101011011010010101222211222112211111121122212121211122111121112212211112222212212122211122111111111111", "positions_angstrom": [[9.931, 5.613, 10.815], [9.013, 5.109, 9.602], [6.479, 2.021, 12.799], [1.648, 9.165, 5.404], [3.771, 7.743, 5.026], [7.476, 1.032, 5.667], [7.711, 1.028, 13.284], [8.667, 5.42, 8.08], [5.445, 7.412, 13.144], [8.712, 0.919, 11.964], [5.43, 4.12, 10.716], [5.131, 8.196, 5.813], [8.031, 10.096, 9.539], [7.151, 5.95, 7.96], [3.136, 3.356, 6.97], [4.016, 7.633, 9.712], [9.757, 3.975, 6.058], [5.128, 5.898, 12.706], [4.71, 3.02, 6.942], [4.45, 1.784, 11.097], [1.994, 4.269, 9.167], [0.182, 9.459, 6.02], [2.316, 7.725, 5.723], [6.136, 0.165, 7.69], [9.752, 8.157, 5.683], [8.655, 4.036, 7.247], [6.038, 0.501, 6.13], [4.245, 3.49, 12.977], [9.465, 2.635, 5.253], [1.659, 5.015, 10.554], [4.958, 1.707, 6.004], [1.26, 6.576, 5.303], [10.224, 6.617, 5.868], [4.874, 1.959, 12.675], [8.424, 1.641, 14.622], [5.416, 2.624, 10.047], [9.004, 8.879, 11.504], [5.891, 5.716, 6.972], [1.317, 1.88, 8.271], [0.708, 3.971, 6.775], [6.589, 0.214, 9.23], [4.476, 4.7, 11.906], [0.189, 0.71, 8.43], [9.818, 6.382, 7.439], [7.097, 7.572, 13.099], [0.458, 9.828, 7.596], [9.933, 0.17, 5.304], [6.727, 1.692, 9.911], [9.016, 1.282, 6.021], [4.168, 1.28, 13.945], [6.062, 6.858, 5.798], [10.4, 0.345, 9.992], [9.345, 1.273, 7.641], [4.539, 5.926, 7.863], [0.799, 6.4, 10.28], [2.402, 7.455, 7.333], [8.927, 6.372, 11.792], [9.585, 5.311, 5.13], [9.049, 10.354, 10.792], [3.01, 5.152, 11.394], [4.741, 8.423, 7.384], [6.741, 7.636, 10.567], [7.944, 7.669, 11.708], [5.104, 2.772, 8.486], [5.243, 8.363, 10.526], [5.697, 9.625, 5.307], [1.774, 3.389, 7.84], [0.371, 4.367, 11.385], [5.662, 4.224, 6.372], [4.739, 8.382, 12.056], [3.788, 7.325, 8.14], [5.444, 9.858, 9.989], [3.705, 4.682, 22.537], [7.205, 9.935, 22.555], [5.455, 2.018, 21.44], [7.205, 0.903, 21.163], [2.185, 7.341, 19.39], [7.83, 10.466, 17.907], [5.457, 8.641, 22.924], [3.706, 3.43, 20.952], [7.209, 8.684, 20.97], [3.698, 8.058, 17.48], [5.424, 4.263, 15.17], [5.453, 5.83, 22.97], [5.452, 0.584, 22.976], [5.082, 4.686, 19.037], [5.602, 2.243, 19.374], [0.306, 7.768, 18.604], [3.467, 9.281, 18.91], [6.639, 8.981, 15.239], [3.525, 0.73, 18.13], [3.705, 0.902, 21.155], [5.771, 0.906, 17.724], [0.281, 4.013, 18.76], [3.705, 9.937, 22.552], [0.205, 0.904, 21.156], [0.205, 4.684, 22.542], [7.098, 8.604, 18.714], [3.707, 8.682, 20.968], [3.724, 3.104, 18.8], [7.204, 4.682, 22.54], [6.66, 4.957, 16.909], [1.955, 0.587, 22.973], [4.658, 2.649, 17.0], [4.554, 5.66, 16.606], [8.856, 4.14, 19.072], [1.957, 7.272, 21.449], [8.952, 3.39, 22.916], [1.427, 9.682, 18.498], [6.996, 7.97, 16.914], [3.896, 6.283, 18.453], [1.51, 1.02, 17.604], [8.958, 8.643, 22.926], [6.933, 3.866, 18.705], [-0.223, 2.255, 17.627], [7.086, 10.095, 13.578], [7.206, 6.158, 21.157], [8.954, 2.021, 21.444], [5.798, 10.562, 15.976], [8.957, 7.274, 21.45], [1.957, 5.831, 22.97], [1.803, 2.305, 19.255], [8.923, 7.725, 19.299], [5.484, 9.881, 18.984], [2.52, 4.654, 18.432], [1.956, 3.391, 22.908], [0.2, 3.43, 20.958], [8.956, 0.586, 22.977], [1.955, 2.02, 21.438], [7.205, 3.431, 20.955], [5.458, 7.328, 19.364], [8.955, 5.831, 22.97], [0.207, 6.155, 21.156], [8.817, 9.535, 15.53], [0.206, 8.681, 20.968], [8.742, 1.288, 16.56], [0.205, 9.937, 22.551], [5.456, 7.273, 21.448], [5.454, 3.389, 22.909], [3.817, 2.791, 15.21], [0.245, 5.879, 18.097], [5.11, 7.854, 14.622], [3.706, 6.156, 21.152], [1.955, 8.643, 22.922], [1.955, 6.815, 14.296], [2.216, 2.079, 16.069], [9.1, 5.256, 15.437], [-0.6, 9.377, 16.163], [5.568, 4.962, 16.231], [9.5, 4.247, 15.861], [8.748, 6.257, 14.982], [0.051, 10.509, 16.355], [2.211, 5.733, 14.583], [-0.178, 8.288, 16.631], [7.315, 2.385, 17.401], [2.415, 4.612, 14.86]]}, "run_times": ["melt and quench of 2 cells with the learned potential PET-MAD, 64 runs (156 atoms): 2,138 to 4,787 s each on 4 vCPUs (AMD EPYC, Intel Xeon).", "r²SCAN relaxation, 121 runs (156 atoms): 128 to 679 s each on 16 vCPUs (AMD EPYC, Intel Xeon).", "HSE06 single point, 3 runs (156 atoms): 426 to 552 s each on 16 vCPUs (AMD EPYC)."]}